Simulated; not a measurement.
{"formula": "Bi2TeS2", "space_group": "R3m", "property": "point defect", "of": {"defect": "S on Te's site"}, "method": {"name": "HSE06 supercell at one k-point, with the atoms held where r²SCAN+rVV10 left them after a search in PBEsol, and corrected for its size", "program": "VASP 6.6.1, with our DFT code for the band gap and the permittivities, our DFT code for the step to the valence-band top, and pydefect 0.10.1 for the correction", "known_error": "This sort of defect wasn't checked systematically, but donors' levels deeper than 0.1 eV were 0.3 eV from measured ones on average, and anion vacancies' 0.5 eV. Any check of this hybrid's levels against measurement, here or in the notes, used r²SCAN's step from the supercell's highest filled level to the valence-band top. None was repeated with the hybrid's own step, which is used here. That step is calculated in our DFT code, and is taken to be the same in VASP."}, "notes": ["Charges from +2 to −2 were calculated, in a supercell of 50 atoms whose images lie 10.9 Å apart. There, at one mean-value k-point, away from Γ, VASP relaxed 17 defect structures with PBEsol, and then, with r²SCAN+rVV10, the best at each charge that the defect held. A relaxation stops, often at its first step in the second functional, once it is predicted to gain under 4 meV more in the first or 8 meV in the second, and that gain is counted. One that runs out of steps may have up to 50 meV left. The size correction (after Kumagai and Oba) uses a static permittivity of 14 to 89 by axis.", "An electron that might trap itself beside it wasn't sought. Only the nearest neighbours are listed, so longer bonds may be left out.", "The remaining notes are on the crystal's structure and ground state.", "The ground state's two gaps alone don't show whether spin–orbit coupling has inverted the bands.", "Without spin–orbit coupling, the gap in r²SCAN+rVV10 of a compound of Pb, Bi or Po can be far wider than the real one, as it is in PbTe and Bi₂Te₃.", "With spin–orbit coupling a gap in r²SCAN+rVV10 is usually too narrow, unless the bands are inverted, so it needn't be nearer the real one than the gap without."], "caution": "Some of these results are doubtful; see the notes after them.", "values": {"host_band_gap_eV": 1.16, "stable_charges": [2, 0], "further_charges_may_be_stable": true, "transition_levels": [{"charges": "+2/0", "above_valence_band_eV": null, "below_conduction_band_eV": null}]}, "structure": {"cell": {"a": 4.135, "c": 29.173}, "sites": [["Bi", "3a", 0, 0, 0], ["Bi", "3a", 0, 0, 0.2097], ["Te", "3a", 0, 0, 0.3957], ["S", "3a", 0, 0, 0.6035], ["S", "3a", 0, 0, 0.829]], "relaxed_in": "r²SCAN+rVV10", "starting_structure": "a calculated one, made by putting other elements into a structure from the Materials Project or the Crystallography Open Database and relaxing it with the learned potential PET-OMat"}, "ground_state": {"method": "r²SCAN+rVV10", "program": "our DFT code", "energy_above_hull_meV_per_atom": 21, "magnetic_order": "none"}, "notes_on_the_results": {"notes": ["VASP then ran HSE06 on two of the defect's structures and on the perfect cell, with the atoms held. Those are the states that were stable in r²SCAN or might become so, and the hybrid hasn't tested any other charge. The valence-band top is the perfect cell's highest level, moved by HSE06's own step from its k-point to the true top, and the gap of 1.2 eV is HSE06's by our DFT code. These values leave out spin–orbit coupling, which narrows the ground state's gap by 0.73 eV. The step from the perfect cell's highest filled level to the valence-band top is 0.23 eV, by two HSE06 runs in our DFT code on r²SCAN+rVV10's structures: the perfect supercell at its one k-point, and the crystal's own cell on a k-mesh. Having only one k-point shifts that level, usually downwards through the exact exchange, and counting the step from it cancels that error.", "As the Fermi level rises through the gap, the defect's charge goes from +2 to 0. A charge between +2 and 0 may be stable too. No negative state was found to be stable in the gap.", "Counting from the valence-band top, the study from r²SCAN+rVV10's energies, in the same gap, has no level in the gap.", "At a charge of 0, it has 3 Bi at 2.71 Å, where Te had 3 Bi at 3.00 Å, and lies 0.5 Å off the site. At a charge of +2, it has 3 Bi at 2.66 to 2.72 Å, where Te had 3 Bi at 3.00 Å, and lies 0.5 Å off the site, and 2 S atoms have moved 1.1 to 1.2 Å towards the defect's site, and two S have formed a bond of 2.08 Å.", "That near the valence-band top, and at so high a charge, (+2/0) may not lie in the gap at all, given the error of the correction for the cell's size.", "With two or more holes, this defect may have a lower structure than the search found, since the atoms around it can then bond or move in more ways than were tried. So the values that this is likeliest to change aren't given, and the others are for the structures that were found."]}, "run_times": {"this_property": ["Our DFT code, r²SCAN single point, 2 runs (5 atoms): 4 s (100 k-points) and 9 s (338 k-points) on 4 vCPUs.", "Our DFT code, r²SCAN single point with band energies, 3 runs (5 atoms): from 5 s (200 k-points, bands at 7 k-points) to 20 s (200 k-points, bands at 104 k-points) on 4 vCPUs (Intel Xeon), summing to 31 s.", "Our DFT code, HSE06 single point with band energies (5 atoms, 121 k-points, bands at 4 k-points): 70 s on 16 vCPUs (Intel Xeon).", "Our DFT code, r²SCAN DFPT Γ-point phonons, permittivity and Born charges with their ground state (5 atoms, 200 k-points, 675-point k-mesh for the density and further k-points of its own for the field's response): 1.7 min on 4 vCPUs (AMD EPYC).", "pydefect, finite-size charge corrections, 15 runs: 2 to 3 s each on 4 vCPUs (AMD EPYC), summing to 32 s.", "Our DFT code, HSE06 single point of the perfect supercell for the step to the valence-band top (50 atoms, 1 k-point): 48 s on 16 vCPUs (Intel Xeon).", "Our DFT code, HSE06 single point with band edges for the step to the valence-band top (5 atoms, 147 k-points): 40 s on 16 vCPUs (Intel Xeon).", "Its runs, timed or not, include those on the perfect crystal, and the semilocal search for the defect's structures."]}}